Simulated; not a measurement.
{"material": "amorphous Sc₀.₈Ba₀.₂O₁.₄ on 4H-SiC", "family": "amorphous insulators on GaN and silicon carbide", "design": {"channel": "4H-SiC", "host": "Sc", "guest": "Ba", "share": 0.2, "nitrogen": 0}, "what": "one periodic stack of amorphous Sc₀.₈Ba₀.₂O₁.₄ and 4H-SiC(0001), with two interfaces", "formula": "Ba8Sc32C120H24O68Si120", "method": "Quenched from the melt with the learned potential PET-MAD, and partly relaxed in r²SCAN with the channel's inner planes held. The barriers use this stack's line-up, HSE06 edges for the channel, and dielectric-dependent PBE0 edges for the vibrating glass. The channel is two mirrored halves, whose backs are capped with hydrogen and face each other across a gap.", "check_against_measurements": {"summary": "Barriers for holes were compared with 18 photoemission values from three groups, mostly of simple oxides on GaN. A change of insulator within one group's values was 0.63 eV off, against 1.03 eV for predicting no change, but among the metal oxides alone it was hardly better than predicting no change. Barriers for electrons failed the same check (1.6 eV off, no better than no change), and oxynitrides, the interface's own dipole and the other properties are unchecked.", "properties": {"barrier for holes": {"bar": "missed, with an error in a change of 0.63 eV, where 0.5 was allowed and predicting no change gives 1.03", "least_change_taken_as_resolved": "0.65 eV"}}, "failed": {"barrier for electrons": "an error in a change of 1.63 eV, against a bar of 0.50 and 1.60 for predicting no change"}}, "known_limit": "Against 12 measured cases on GaN and SiC, ten of this method's conduction edges were within about 0.8 eV, as often high as low. MgO's was about 3 eV too low, and that of an oxide of Al and Ti 1.5 eV too high. So a change in the barrier for electrons between insulators was no better than predicting none.", "caveats": ["By our own rule, a cell is partly crystallised if its cations' strongest Bragg peak is over half a perfect crystal's. Glassy ones have 0.15 to 0.4 of it, and some lie between.", "The hybrid's gaps of these glasses can miss those of real films by about 2 eV either way. Silica's is 9.9 eV against a measured 8.9 (Afanas'ev and Stesmans, 2000), and MgO's barriers on GaN are 2.3 eV for holes and 0.1 for electrons, against a measured 1.2 and 2.8 (Supardan and colleagues, 2019)."], "quench_ps": 13.8, "partly_crystallised": false, "strongest_bragg_peak_of_the_cations": 0.3, "barriers_ev": {"electrons": 0.496, "holes": 1.971}, "r2scan_gap_at_one_k_point_ev": 2.631, "largest_force_left_ev_angstrom": 0.1, "structure_from_learned_potential": {"lattice_angstrom": [[9.228, 5.328, 0.0], [-9.228, 5.328, 0.0], [0.0, 0.0, 47.825]], "sites_fractional": [["Si", 0.9992, 0.5042, 0.5729], ["Si", 0.1664, 0.8359, 0.5738], ["Si", 0.002, 0.0038, 0.5728], ["Si", 0.1669, 0.3387, 0.5733], ["Si", 0.3377, 0.6671, 0.574], ["Si", 0.3347, 0.1692, 0.5725], ["Si", 0.4997, 0.4971, 0.5727], ["Si", 0.6642, 0.8332, 0.5739], ["Si", 0.4999, 0.0006, 0.5736], ["Si", 0.6651, 0.3347, 0.5725], ["Si", 0.8335, 0.6716, 0.5732], ["Si", 0.8308, 0.169, 0.5731], ["C", 0.169, 0.6691, 0.561], ["C", 0.3329, 0.0008, 0.5603], ["C", 0.1672, 0.1704, 0.5602], ["C", 0.3343, 0.5007, 0.5597], ["C", 0.5005, 0.8343, 0.5602], ["C", 0.4999, 0.3329, 0.559], ["C", 0.6659, 0.6682, 0.5603], ["C", 0.8325, 0.0012, 0.5609], ["C", 0.666, 0.168, 0.5597], ["C", 0.8328, 0.5036, 0.5602], ["C", 0.0007, 0.8365, 0.5598], ["C", 0.9981, 0.3358, 0.5602], ["Si", 0.1674, 0.6672, 0.5209], ["Si", 0.3332, 0.9999, 0.5206], ["Si", 0.1668, 0.1674, 0.5205], ["Si", 0.3334, 0.5001, 0.5204], ["Si", 0.5, 0.8332, 0.5207], ["Si", 0.4998, 0.3331, 0.52], ["Si", 0.6664, 0.6671, 0.5206], ["Si", 0.8328, 0.9999, 0.5207], ["Si", 0.6665, 0.1667, 0.5204], ["Si", 0.8332, 0.5007, 0.5205], ["Si", 0.0002, 0.834, 0.5204], ["Si", 0.9995, 0.3338, 0.5205], ["C", 0.1667, 0.5, 0.5073], ["C", 0.3333, 0.8333, 0.5073], ["C", 0.1667, 1.0, 0.5073], ["C", 0.3333, 0.3333, 0.5073], ["C", 0.5, 0.6667, 0.5073], ["C", 0.5, 0.1667, 0.5073], ["C", 0.6667, 0.5, 0.5073], ["C", 0.8333, 0.8333, 0.5073], ["C", 0.6667, 1.0, 0.5073], ["C", 0.8333, 0.3333, 0.5073], ["C", 0.0, 0.6667, 0.5073], ["C", 0.0, 0.1667, 0.5073], ["Si", 0.1667, 0.5, 0.4677], ["Si", 0.3333, 0.8333, 0.4677], ["Si", 0.1667, 1.0, 0.4677], ["Si", 0.3333, 0.3333, 0.4677], ["Si", 0.5, 0.6667, 0.4677], ["Si", 0.5, 0.1667, 0.4677], ["Si", 0.6667, 0.5, 0.4677], ["Si", 0.8333, 0.8333, 0.4677], ["Si", 0.6667, 1.0, 0.4677], ["Si", 0.8333, 0.3333, 0.4677], ["Si", 0.0, 0.6667, 0.4677], ["Si", 0.0, 0.1667, 0.4677], ["C", 0.1667, 0.6667, 0.4545], ["C", 0.3333, 0.0, 0.4545], ["C", 0.1667, 0.1667, 0.4545], ["C", 0.3333, 0.5, 0.4545], ["C", 0.5, 0.8333, 0.4545], ["C", 0.5, 0.3333, 0.4545], ["C", 0.6667, 0.6667, 0.4545], ["C", 0.8333, 0.0, 0.4545], ["C", 0.6667, 0.1667, 0.4545], ["C", 0.8333, 0.5, 0.4545], ["C", 0.0, 0.8333, 0.4545], ["C", 0.0, 0.3333, 0.4545], ["Si", 0.1667, 0.6667, 0.4151], ["Si", 0.3333, 0.0, 0.4151], ["Si", 0.1667, 0.1667, 0.4151], ["Si", 0.3333, 0.5, 0.4151], ["Si", 0.5, 0.8333, 0.4151], ["Si", 0.5, 0.3333, 0.4151], ["Si", 0.6667, 0.6667, 0.4151], ["Si", 0.8333, 0.0, 0.4151], ["Si", 0.6667, 0.1667, 0.4151], ["Si", 0.8333, 0.5, 0.4151], ["Si", 0.0, 0.8333, 0.4151], ["Si", 0.0, 0.3333, 0.4151], ["C", 1.0, 0.5, 0.402], ["C", 0.1667, 0.8333, 0.402], ["C", 0.0, 0.0, 0.402], ["C", 0.1667, 0.3333, 0.402], ["C", 0.3333, 0.6667, 0.402], ["C", 0.3333, 0.1667, 0.402], ["C", 0.5, 0.5, 0.402], ["C", 0.6667, 0.8333, 0.402], ["C", 0.5, 1.0, 0.402], ["C", 0.6667, 0.3333, 0.402], ["C", 0.8333, 0.6667, 0.402], ["C", 0.8333, 0.1667, 0.402], ["Si", 1.0, 0.5, 0.3624], ["Si", 0.1667, 0.8333, 0.3624], ["Si", 0.0, 0.0, 0.3624], ["Si", 0.1667, 0.3333, 0.3624], ["Si", 0.3333, 0.6667, 0.3624], ["Si", 0.3333, 0.1667, 0.3624], ["Si", 0.5, 0.5, 0.3624], ["Si", 0.6667, 0.8333, 0.3624], ["Si", 0.5, 1.0, 0.3624], ["Si", 0.6667, 0.3333, 0.3624], ["Si", 0.8333, 0.6667, 0.3624], ["Si", 0.8333, 0.1667, 0.3624], ["C", 0.1667, 0.6667, 0.3492], ["C", 0.3333, 0.0, 0.3492], ["C", 0.1667, 0.1667, 0.3492], ["C", 0.3333, 0.5, 0.3492], ["C", 0.5, 0.8333, 0.3492], ["C", 0.5, 0.3333, 0.3492], ["C", 0.6667, 0.6667, 0.3492], ["C", 0.8333, 0.0, 0.3492], ["C", 0.6667, 0.1667, 0.3492], ["C", 0.8333, 0.5, 0.3492], ["C", 0.0, 0.8333, 0.3492], ["C", 0.0, 0.3333, 0.3492], ["H", 0.1667, 0.6667, 0.3269], ["H", 0.3333, 0.0, 0.3269], ["H", 0.1667, 0.1667, 0.3269], ["H", 0.3333, 0.5, 0.3269], ["H", 0.5, 0.8333, 0.3269], ["H", 0.5, 0.3333, 0.3269], ["H", 0.6667, 0.6667, 0.3269], ["H", 0.8333, 0.0, 0.3269], ["H", 0.6667, 0.1667, 0.3269], ["H", 0.8333, 0.5, 0.3269], ["H", 0.0, 0.8333, 0.3269], ["H", 0.0, 0.3333, 0.3269], ["Si", 0.0049, 0.5004, 0.999], ["Si", 0.1679, 0.8324, 0.9993], ["Si", 0.0017, 0.0018, 0.0009], ["Si", 0.1711, 0.3318, 0.9975], ["Si", 0.3338, 0.666, 0.9988], ["Si", 0.3344, 0.1667, 0.9998], ["Si", 0.4997, 0.4998, 0.9991], ["Si", 0.6648, 0.8333, 0.0001], ["Si", 0.4949, 0.9955, 0.0004], ["Si", 0.6649, 0.3333, 0.0013], ["Si", 0.834, 0.6743, 0.0017], ["Si", 0.8336, 0.1674, 0.9989], ["C", 0.1677, 0.6664, 0.0125], ["C", 0.332, 0.9997, 0.0133], ["C", 0.1685, 0.1673, 0.0131], ["C", 0.3336, 0.4993, 0.0124], ["C", 0.4991, 0.8322, 0.0132], ["C", 0.4997, 0.334, 0.013], ["C", 0.6644, 0.6667, 0.0135], ["C", 0.833, 0.0007, 0.0126], ["C", 0.6658, 0.1659, 0.0128], ["C", 0.8352, 0.5024, 0.012], ["C", 0.0027, 0.8356, 0.0137], ["C", 0.0025, 0.3327, 0.0116], ["Si", 0.167, 0.6665, 0.0522], ["Si", 0.3328, 0.9998, 0.0526], ["Si", 0.1672, 0.1671, 0.0525], ["Si", 0.3331, 0.4997, 0.052], ["Si", 0.4996, 0.8328, 0.0526], ["Si", 0.4995, 0.3334, 0.0527], ["Si", 0.6656, 0.6665, 0.0528], ["Si", 0.8332, 0.0004, 0.0525], ["Si", 0.6665, 0.1663, 0.0526], ["Si", 0.834, 0.5005, 0.0524], ["Si", 0.001, 0.834, 0.0529], ["Si", 0.001, 0.3333, 0.0519], ["C", 0.1667, 0.5, 0.0657], ["C", 0.3333, 0.8333, 0.0657], ["C", 0.1667, 1.0, 0.0657], ["C", 0.3333, 0.3333, 0.0657], ["C", 0.5, 0.6667, 0.0657], ["C", 0.5, 0.1667, 0.0657], ["C", 0.6667, 0.5, 0.0657], ["C", 0.8333, 0.8333, 0.0657], ["C", 0.6667, 1.0, 0.0657], ["C", 0.8333, 0.3333, 0.0657], ["C", 0.0, 0.6667, 0.0657], ["C", 0.0, 0.1667, 0.0657], ["Si", 0.1667, 0.5, 0.1053], ["Si", 0.3333, 0.8333, 0.1053], ["Si", 0.1667, 1.0, 0.1053], ["Si", 0.3333, 0.3333, 0.1053], ["Si", 0.5, 0.6667, 0.1053], ["Si", 0.5, 0.1667, 0.1053], ["Si", 0.6667, 0.5, 0.1053], ["Si", 0.8333, 0.8333, 0.1053], ["Si", 0.6667, 1.0, 0.1053], ["Si", 0.8333, 0.3333, 0.1053], ["Si", 0.0, 0.6667, 0.1053], ["Si", 0.0, 0.1667, 0.1053], ["C", 0.1667, 0.6667, 0.1185], ["C", 0.3333, 0.0, 0.1185], ["C", 0.1667, 0.1667, 0.1185], ["C", 0.3333, 0.5, 0.1185], ["C", 0.5, 0.8333, 0.1185], ["C", 0.5, 0.3333, 0.1185], ["C", 0.6667, 0.6667, 0.1185], ["C", 0.8333, 0.0, 0.1185], ["C", 0.6667, 0.1667, 0.1185], ["C", 0.8333, 0.5, 0.1185], ["C", 0.0, 0.8333, 0.1185], ["C", 0.0, 0.3333, 0.1185], ["Si", 0.1667, 0.6667, 0.158], ["Si", 0.3333, 0.0, 0.158], ["Si", 0.1667, 0.1667, 0.158], ["Si", 0.3333, 0.5, 0.158], ["Si", 0.5, 0.8333, 0.158], ["Si", 0.5, 0.3333, 0.158], ["Si", 0.6667, 0.6667, 0.158], ["Si", 0.8333, 0.0, 0.158], ["Si", 0.6667, 0.1667, 0.158], ["Si", 0.8333, 0.5, 0.158], ["Si", 0.0, 0.8333, 0.158], ["Si", 0.0, 0.3333, 0.158], ["C", 1.0, 0.5, 0.171], ["C", 0.1667, 0.8333, 0.171], ["C", 0.0, 0.0, 0.171], ["C", 0.1667, 0.3333, 0.171], ["C", 0.3333, 0.6667, 0.171], ["C", 0.3333, 0.1667, 0.171], ["C", 0.5, 0.5, 0.171], ["C", 0.6667, 0.8333, 0.171], ["C", 0.5, 1.0, 0.171], ["C", 0.6667, 0.3333, 0.171], ["C", 0.8333, 0.6667, 0.171], ["C", 0.8333, 0.1667, 0.171], ["Si", 1.0, 0.5, 0.2106], ["Si", 0.1667, 0.8333, 0.2106], ["Si", 0.0, 0.0, 0.2106], ["Si", 0.1667, 0.3333, 0.2106], ["Si", 0.3333, 0.6667, 0.2106], ["Si", 0.3333, 0.1667, 0.2106], ["Si", 0.5, 0.5, 0.2106], ["Si", 0.6667, 0.8333, 0.2106], ["Si", 0.5, 1.0, 0.2106], ["Si", 0.6667, 0.3333, 0.2106], ["Si", 0.8333, 0.6667, 0.2106], ["Si", 0.8333, 0.1667, 0.2106], ["C", 0.1667, 0.6667, 0.2238], ["C", 0.3333, 0.0, 0.2238], ["C", 0.1667, 0.1667, 0.2238], ["C", 0.3333, 0.5, 0.2238], ["C", 0.5, 0.8333, 0.2238], ["C", 0.5, 0.3333, 0.2238], ["C", 0.6667, 0.6667, 0.2238], ["C", 0.8333, 0.0, 0.2238], ["C", 0.6667, 0.1667, 0.2238], ["C", 0.8333, 0.5, 0.2238], ["C", 0.0, 0.8333, 0.2238], ["C", 0.0, 0.3333, 0.2238], ["H", 0.1667, 0.6667, 0.2462], ["H", 0.3333, 0.0, 0.2462], ["H", 0.1667, 0.1667, 0.2462], ["H", 0.3333, 0.5, 0.2462], ["H", 0.5, 0.8333, 0.2462], ["H", 0.5, 0.3333, 0.2462], ["H", 0.6667, 0.6667, 0.2462], ["H", 0.8333, 0.0, 0.2462], ["H", 0.6667, 0.1667, 0.2462], ["H", 0.8333, 0.5, 0.2462], ["H", 0.0, 0.8333, 0.2462], ["H", 0.0, 0.3333, 0.2462], ["O", 0.0006, 0.8448, 0.9184], ["O", 0.3397, 0.4972, 0.9167], ["Sc", 0.4714, 0.0004, 0.8492], ["Ba", 0.973, 0.8296, 0.752], ["Sc", 0.5007, 0.6055, 0.6363], ["Sc", 0.1884, 0.0126, 0.6333], ["O", 0.3524, 0.0663, 0.6582], ["O", 0.3879, 0.2743, 0.7698], ["Sc", 0.6451, 0.3395, 0.8856], ["Ba", 0.2225, 0.71, 0.9126], ["Sc", 0.6466, 0.007, 0.6355], ["O", 0.1318, 0.6594, 0.6597], ["O", 0.3399, 0.6688, 0.9649], ["O", 0.611, 0.9364, 0.858], ["O", 0.5023, 0.4837, 0.6064], ["O", 0.2128, 0.1323, 0.9112], ["O", 0.4797, 0.346, 0.9002], ["O", 0.9953, 0.5121, 0.6079], ["O", 0.0899, 0.4871, 0.8707], ["Sc", 0.3289, 0.1436, 0.7348], ["Sc", 0.3631, 0.135, 0.7989], ["O", 0.9985, 0.3467, 0.6531], ["O", 0.6834, 0.7111, 0.6606], ["Ba", 0.674, 0.513, 0.6982], ["Ba", 0.9333, 0.4938, 0.8304], ["Sc", 0.8351, 0.8439, 0.6337], ["O", 0.5078, 0.9995, 0.6073], ["O", 0.4984, 0.4968, 0.9645], ["O", 0.5079, 0.1931, 0.7142], ["O", 0.8228, 0.1684, 0.9645], ["O", 0.6668, 0.1654, 0.9064], ["O", 0.8759, 0.9451, 0.7141], ["Sc", 0.021, 0.0097, 0.8888], ["Sc", 0.8301, 0.8491, 0.9405], ["Sc", 0.3563, 0.3372, 0.9354], ["O", 0.1561, 0.3471, 0.6072], ["O", 0.2309, 0.0858, 0.8311], ["O", 0.3272, 0.5406, 0.659], ["Sc", 0.695, 0.8547, 0.6908], ["Ba", 0.0245, 0.3145, 0.9221], ["O", 0.4893, 0.9933, 0.9663], ["O", 0.6641, 0.8248, 0.9657], ["O", 0.1714, 0.8372, 0.9651], ["O", 0.1545, 0.8385, 0.6081], ["O", 0.3343, 0.8468, 0.706], ["Sc", 0.4974, 0.262, 0.6371], ["Sc", 0.8364, 0.5187, 0.9507], ["O", 0.0991, 0.1926, 0.8687], ["O", 0.2544, 0.9855, 0.7675], ["Sc", 0.2863, 0.3682, 0.6826], ["O", 0.5116, 0.205, 0.8547], ["O", 0.3245, 0.6919, 0.7613], ["O", 0.8303, 0.5009, 0.6573], ["Sc", 0.8183, 0.3433, 0.6341], ["Sc", 0.1356, 0.7886, 0.6924], ["O", 0.2135, 0.2246, 0.7148], ["Sc", 0.8488, 0.6712, 0.8913], ["O", 0.2213, 0.4838, 0.7128], ["O", 0.0009, 0.5008, 0.9643], ["O", 0.0179, 0.8564, 0.6584], ["Sc", 0.3272, 0.234, 0.8672], ["Sc", 0.4782, 0.0426, 0.6862], ["Sc", 0.1776, 0.5329, 0.6345], ["O", 0.3515, 0.4024, 0.8459], ["Sc", 0.9846, 0.669, 0.6354], ["O", 0.8415, 0.0117, 0.6544], ["O", 0.4185, 0.9783, 0.8088], ["O", 0.0979, 0.7433, 0.8059], ["Sc", 0.1483, 0.3713, 0.8477], ["Sc", 0.6447, 0.1534, 0.948], ["O", 0.9667, 0.8357, 0.8625], ["O", 0.6629, 0.831, 0.6092], ["O", 0.3338, 0.169, 0.9652], ["O", 0.0759, 0.3827, 0.8108], ["Sc", 0.6665, 0.9786, 0.8965], ["O", 0.9747, 0.6507, 0.7169], ["O", 0.0077, 0.0117, 0.6079], ["O", 0.6438, 0.1889, 0.6547], ["O", 0.5586, 0.6939, 0.7151], ["O", 0.3363, 0.1697, 0.6069], ["O", 0.0018, 0.997, 0.9664], ["O", 0.4991, 0.809, 0.9117], ["Sc", 0.3697, 0.688, 0.7205], ["O", 0.3479, 0.6563, 0.6081], ["O", 0.5678, 0.9202, 0.6728], ["O", 0.8341, 0.687, 0.9673], ["Ba", 0.5266, 0.6288, 0.8697], ["O", 0.2784, 0.8746, 0.8663], ["Sc", 0.1382, 0.8763, 0.8397], ["Sc", 0.0079, 0.187, 0.6332], ["Ba", 0.9665, 0.4174, 0.7018], ["O", 0.7341, 0.5225, 0.8626], ["O", 0.6629, 0.3344, 0.6067], ["Sc", 0.2808, 0.8232, 0.7829], ["O", 0.6663, 0.335, 0.966], ["O", 0.8273, 0.1707, 0.6082], ["O", 0.6993, 0.6948, 0.9128], ["O", 0.153, 0.9592, 0.7136], ["O", 0.4719, 0.3968, 0.663], ["O", 0.155, 0.1785, 0.6584], ["O", 0.8605, 0.0105, 0.9105], ["Ba", 0.2471, 0.4171, 0.7712], ["Sc", 0.1633, 0.9956, 0.9447], ["O", 0.8423, 0.6895, 0.6075], ["Sc", 0.4887, 0.6642, 0.9405], ["Sc", 0.0574, 0.0452, 0.6929], ["O", 0.1813, 0.3231, 0.9637], ["O", 0.8429, 0.4965, 0.9111]]}, "structure_after_r2scan": {"lattice_angstrom": [[9.228, 5.328, 0.0], [-9.228, 5.328, 0.0], [0.0, 0.0, 47.825]], "sites_fractional": [["Si", 0.9986, 0.5017, 0.5727], ["Si", 0.1656, 0.8343, 0.5735], ["Si", 0.0014, 0.0017, 0.5726], ["Si", 0.1663, 0.3367, 0.5731], ["Si", 0.336, 0.6663, 0.5736], ["Si", 0.3342, 0.1679, 0.5728], ["Si", 0.4994, 0.4975, 0.573], ["Si", 0.6642, 0.8325, 0.5733], ["Si", 0.4995, 0.0, 0.5736], ["Si", 0.6646, 0.3332, 0.5728], ["Si", 0.833, 0.6696, 0.573], ["Si", 0.8307, 0.1676, 0.5729], ["C", 0.1679, 0.6676, 0.5609], ["C", 0.3326, 0.9999, 0.5603], ["C", 0.167, 0.169, 0.5603], ["C", 0.3336, 0.5, 0.5598], ["C", 0.4998, 0.8335, 0.5602], ["C", 0.4994, 0.3326, 0.5596], ["C", 0.6657, 0.6673, 0.5602], ["C", 0.8325, 0.0003, 0.5607], ["C", 0.6657, 0.1671, 0.5598], ["C", 0.8322, 0.5017, 0.5603], ["C", 0.0001, 0.835, 0.5597], ["C", 0.998, 0.3343, 0.5601], ["Si", 0.1671, 0.6669, 0.5208], ["Si", 0.3332, 0.9998, 0.5207], ["Si", 0.1669, 0.1672, 0.5206], ["Si", 0.3333, 0.4999, 0.5205], ["Si", 0.4999, 0.8331, 0.5206], ["Si", 0.4998, 0.333, 0.5203], ["Si", 0.6664, 0.6668, 0.5206], ["Si", 0.8329, 0.9998, 0.5206], ["Si", 0.6664, 0.1667, 0.5205], ["Si", 0.833, 0.5002, 0.5205], ["Si", 0.0001, 0.8337, 0.5204], ["Si", 0.9994, 0.3335, 0.5205], ["C", 0.1667, 0.5, 0.5073], ["C", 0.3333, 0.8333, 0.5073], ["C", 0.1667, 1.0, 0.5073], ["C", 0.3333, 0.3333, 0.5073], ["C", 0.5, 0.6667, 0.5073], ["C", 0.5, 0.1667, 0.5073], ["C", 0.6667, 0.5, 0.5073], ["C", 0.8333, 0.8333, 0.5073], ["C", 0.6667, 1.0, 0.5073], ["C", 0.8333, 0.3333, 0.5073], ["C", 0.0, 0.6667, 0.5073], ["C", 0.0, 0.1667, 0.5073], ["Si", 0.1667, 0.5, 0.4677], ["Si", 0.3333, 0.8333, 0.4677], ["Si", 0.1667, 1.0, 0.4677], ["Si", 0.3333, 0.3333, 0.4677], ["Si", 0.5, 0.6667, 0.4677], ["Si", 0.5, 0.1667, 0.4677], ["Si", 0.6667, 0.5, 0.4677], ["Si", 0.8333, 0.8333, 0.4677], ["Si", 0.6667, 1.0, 0.4677], ["Si", 0.8333, 0.3333, 0.4677], ["Si", 0.0, 0.6667, 0.4677], ["Si", 0.0, 0.1667, 0.4677], ["C", 0.1667, 0.6667, 0.4545], ["C", 0.3333, 0.0, 0.4545], ["C", 0.1667, 0.1667, 0.4545], ["C", 0.3333, 0.5, 0.4545], ["C", 0.5, 0.8333, 0.4545], ["C", 0.5, 0.3333, 0.4545], ["C", 0.6667, 0.6667, 0.4545], ["C", 0.8333, 0.0, 0.4545], ["C", 0.6667, 0.1667, 0.4545], ["C", 0.8333, 0.5, 0.4545], ["C", 0.0, 0.8333, 0.4545], ["C", 0.0, 0.3333, 0.4545], ["Si", 0.1667, 0.6667, 0.4151], ["Si", 0.3333, 0.0, 0.4151], ["Si", 0.1667, 0.1667, 0.4151], ["Si", 0.3333, 0.5, 0.4151], ["Si", 0.5, 0.8333, 0.4151], ["Si", 0.5, 0.3333, 0.4151], ["Si", 0.6667, 0.6667, 0.4151], ["Si", 0.8333, 0.0, 0.4151], ["Si", 0.6667, 0.1667, 0.4151], ["Si", 0.8333, 0.5, 0.4151], ["Si", 0.0, 0.8333, 0.4151], ["Si", 0.0, 0.3333, 0.4151], ["C", 1.0, 0.5, 0.402], ["C", 0.1667, 0.8333, 0.402], ["C", 0.0, 0.0, 0.402], ["C", 0.1667, 0.3333, 0.402], ["C", 0.3333, 0.6667, 0.402], ["C", 0.3333, 0.1667, 0.402], ["C", 0.5, 0.5, 0.402], ["C", 0.6667, 0.8333, 0.402], ["C", 0.5, 1.0, 0.402], ["C", 0.6667, 0.3333, 0.402], ["C", 0.8333, 0.6667, 0.402], ["C", 0.8333, 0.1667, 0.402], ["Si", 1.0, 0.5, 0.3624], ["Si", 0.1667, 0.8333, 0.3624], ["Si", 0.0, 0.0, 0.3624], ["Si", 0.1667, 0.3333, 0.3624], ["Si", 0.3333, 0.6667, 0.3624], ["Si", 0.3333, 0.1667, 0.3624], ["Si", 0.5, 0.5, 0.3624], ["Si", 0.6667, 0.8333, 0.3624], ["Si", 0.5, 1.0, 0.3624], ["Si", 0.6667, 0.3333, 0.3624], ["Si", 0.8333, 0.6667, 0.3624], ["Si", 0.8333, 0.1667, 0.3624], ["C", 0.1667, 0.6667, 0.3492], ["C", 0.3333, 0.0, 0.3492], ["C", 0.1667, 0.1667, 0.3492], ["C", 0.3333, 0.5, 0.3492], ["C", 0.5, 0.8333, 0.3492], ["C", 0.5, 0.3333, 0.3492], ["C", 0.6667, 0.6667, 0.3492], ["C", 0.8333, 0.0, 0.3492], ["C", 0.6667, 0.1667, 0.3492], ["C", 0.8333, 0.5, 0.3492], ["C", 0.0, 0.8333, 0.3492], ["C", 0.0, 0.3333, 0.3492], ["H", 0.1667, 0.6667, 0.3269], ["H", 0.3333, 0.0, 0.3269], ["H", 0.1667, 0.1667, 0.3269], ["H", 0.3333, 0.5, 0.3269], ["H", 0.5, 0.8333, 0.3269], ["H", 0.5, 0.3333, 0.3269], ["H", 0.6667, 0.6667, 0.3269], ["H", 0.8333, 0.0, 0.3269], ["H", 0.6667, 0.1667, 0.3269], ["H", 0.8333, 0.5, 0.3269], ["H", 0.0, 0.8333, 0.3269], ["H", 0.0, 0.3333, 0.3269], ["Si", 0.0051, 0.4994, 0.9989], ["Si", 0.1681, 0.8314, 0.9998], ["Si", 0.0006, 0.9998, 0.0011], ["Si", 0.1706, 0.3302, 0.9974], ["Si", 0.3342, 0.6647, 0.9992], ["Si", 0.3338, 0.165, 0.0001], ["Si", 0.4995, 0.4977, 0.9995], ["Si", 0.6652, 0.8315, 0.0003], ["Si", 0.4949, 0.994, 0.0003], ["Si", 0.6645, 0.3313, 0.0013], ["Si", 0.8337, 0.6721, 0.0018], ["Si", 0.8342, 0.1661, 0.999], ["C", 0.1679, 0.6652, 0.0126], ["C", 0.3324, 0.9986, 0.0134], ["C", 0.1677, 0.1656, 0.013], ["C", 0.3334, 0.4977, 0.0124], ["C", 0.4995, 0.8312, 0.0132], ["C", 0.4996, 0.3322, 0.0131], ["C", 0.6645, 0.6651, 0.0136], ["C", 0.8328, 0.9994, 0.0127], ["C", 0.6659, 0.1645, 0.0127], ["C", 0.8349, 0.5006, 0.0121], ["C", 0.0023, 0.834, 0.0138], ["C", 0.0027, 0.3319, 0.0116], ["Si", 0.167, 0.6662, 0.0523], ["Si", 0.3328, 0.9996, 0.0526], ["Si", 0.1669, 0.1667, 0.0524], ["Si", 0.333, 0.4993, 0.052], ["Si", 0.4997, 0.8327, 0.0525], ["Si", 0.4994, 0.333, 0.0527], ["Si", 0.6655, 0.6662, 0.0528], ["Si", 0.8331, 0.0001, 0.0524], ["Si", 0.6664, 0.166, 0.0525], ["Si", 0.8339, 0.5001, 0.0524], ["Si", 0.0009, 0.8338, 0.0529], ["Si", 0.0011, 0.3331, 0.0518], ["C", 0.1667, 0.5, 0.0657], ["C", 0.3333, 0.8333, 0.0657], ["C", 0.1667, 1.0, 0.0657], ["C", 0.3333, 0.3333, 0.0657], ["C", 0.5, 0.6667, 0.0657], ["C", 0.5, 0.1667, 0.0657], ["C", 0.6667, 0.5, 0.0657], ["C", 0.8333, 0.8333, 0.0657], ["C", 0.6667, 1.0, 0.0657], ["C", 0.8333, 0.3333, 0.0657], ["C", 0.0, 0.6667, 0.0657], ["C", 0.0, 0.1667, 0.0657], ["Si", 0.1667, 0.5, 0.1053], ["Si", 0.3333, 0.8333, 0.1053], ["Si", 0.1667, 1.0, 0.1053], ["Si", 0.3333, 0.3333, 0.1053], ["Si", 0.5, 0.6667, 0.1053], ["Si", 0.5, 0.1667, 0.1053], ["Si", 0.6667, 0.5, 0.1053], ["Si", 0.8333, 0.8333, 0.1053], ["Si", 0.6667, 1.0, 0.1053], ["Si", 0.8333, 0.3333, 0.1053], ["Si", 0.0, 0.6667, 0.1053], ["Si", 0.0, 0.1667, 0.1053], ["C", 0.1667, 0.6667, 0.1185], ["C", 0.3333, 0.0, 0.1185], ["C", 0.1667, 0.1667, 0.1185], ["C", 0.3333, 0.5, 0.1185], ["C", 0.5, 0.8333, 0.1185], ["C", 0.5, 0.3333, 0.1185], ["C", 0.6667, 0.6667, 0.1185], ["C", 0.8333, 0.0, 0.1185], ["C", 0.6667, 0.1667, 0.1185], ["C", 0.8333, 0.5, 0.1185], ["C", 0.0, 0.8333, 0.1185], ["C", 0.0, 0.3333, 0.1185], ["Si", 0.1667, 0.6667, 0.158], ["Si", 0.3333, 0.0, 0.158], ["Si", 0.1667, 0.1667, 0.158], ["Si", 0.3333, 0.5, 0.158], ["Si", 0.5, 0.8333, 0.158], ["Si", 0.5, 0.3333, 0.158], ["Si", 0.6667, 0.6667, 0.158], ["Si", 0.8333, 0.0, 0.158], ["Si", 0.6667, 0.1667, 0.158], ["Si", 0.8333, 0.5, 0.158], ["Si", 0.0, 0.8333, 0.158], ["Si", 0.0, 0.3333, 0.158], ["C", 1.0, 0.5, 0.171], ["C", 0.1667, 0.8333, 0.171], ["C", 0.0, 0.0, 0.171], ["C", 0.1667, 0.3333, 0.171], ["C", 0.3333, 0.6667, 0.171], ["C", 0.3333, 0.1667, 0.171], ["C", 0.5, 0.5, 0.171], ["C", 0.6667, 0.8333, 0.171], ["C", 0.5, 1.0, 0.171], ["C", 0.6667, 0.3333, 0.171], ["C", 0.8333, 0.6667, 0.171], ["C", 0.8333, 0.1667, 0.171], ["Si", 1.0, 0.5, 0.2106], ["Si", 0.1667, 0.8333, 0.2106], ["Si", 0.0, 0.0, 0.2106], ["Si", 0.1667, 0.3333, 0.2106], ["Si", 0.3333, 0.6667, 0.2106], ["Si", 0.3333, 0.1667, 0.2106], ["Si", 0.5, 0.5, 0.2106], ["Si", 0.6667, 0.8333, 0.2106], ["Si", 0.5, 1.0, 0.2106], ["Si", 0.6667, 0.3333, 0.2106], ["Si", 0.8333, 0.6667, 0.2106], ["Si", 0.8333, 0.1667, 0.2106], ["C", 0.1667, 0.6667, 0.2238], ["C", 0.3333, 0.0, 0.2238], ["C", 0.1667, 0.1667, 0.2238], ["C", 0.3333, 0.5, 0.2238], ["C", 0.5, 0.8333, 0.2238], ["C", 0.5, 0.3333, 0.2238], ["C", 0.6667, 0.6667, 0.2238], ["C", 0.8333, 0.0, 0.2238], ["C", 0.6667, 0.1667, 0.2238], ["C", 0.8333, 0.5, 0.2238], ["C", 0.0, 0.8333, 0.2238], ["C", 0.0, 0.3333, 0.2238], ["H", 0.1667, 0.6667, 0.2462], ["H", 0.3333, 0.0, 0.2462], ["H", 0.1667, 0.1667, 0.2462], ["H", 0.3333, 0.5, 0.2462], ["H", 0.5, 0.8333, 0.2462], ["H", 0.5, 0.3333, 0.2462], ["H", 0.6667, 0.6667, 0.2462], ["H", 0.8333, 0.0, 0.2462], ["H", 0.6667, 0.1667, 0.2462], ["H", 0.8333, 0.5, 0.2462], ["H", 0.0, 0.8333, 0.2462], ["H", 0.0, 0.3333, 0.2462], ["O", 0.001, 0.8361, 0.9189], ["O", 0.3419, 0.4935, 0.9169], ["Sc", 0.4662, 0.9842, 0.8482], ["Ba", 0.9673, 0.8143, 0.752], ["Sc", 0.4998, 0.6286, 0.633], ["Sc", 0.1864, 0.0066, 0.6329], ["O", 0.3468, 0.047, 0.6579], ["O", 0.3865, 0.2542, 0.7687], ["Sc", 0.6456, 0.328, 0.8855], ["Ba", 0.2322, 0.7202, 0.9189], ["Sc", 0.6484, 0.0046, 0.6345], ["O", 0.1308, 0.6501, 0.6591], ["O", 0.342, 0.6668, 0.9653], ["O", 0.6102, 0.9277, 0.8575], ["O", 0.5025, 0.4927, 0.6068], ["O", 0.2072, 0.1289, 0.9118], ["O", 0.4779, 0.3324, 0.9003], ["O", 0.9949, 0.5059, 0.6077], ["O", 0.0658, 0.439, 0.8671], ["Sc", 0.3254, 0.1224, 0.734], ["Sc", 0.3621, 0.1131, 0.7975], ["O", 0.9971, 0.3385, 0.6531], ["O", 0.6791, 0.7037, 0.6594], ["Ba", 0.6788, 0.5148, 0.6967], ["Ba", 0.9283, 0.4679, 0.8272], ["Sc", 0.8354, 0.837, 0.6335], ["O", 0.5071, 0.0008, 0.6073], ["O", 0.4989, 0.493, 0.9648], ["O", 0.5049, 0.1619, 0.7154], ["O", 0.8246, 0.1665, 0.9646], ["O", 0.6704, 0.1584, 0.9067], ["O", 0.8726, 0.9343, 0.7137], ["Sc", 0.0192, 0.9954, 0.8888], ["Sc", 0.8293, 0.8414, 0.9406], ["Sc", 0.3562, 0.3321, 0.9358], ["O", 0.1545, 0.3416, 0.6072], ["O", 0.238, 0.0643, 0.8307], ["O", 0.3304, 0.5261, 0.6572], ["Sc", 0.6928, 0.8461, 0.6896], ["Ba", 0.0239, 0.3078, 0.9204], ["O", 0.4891, 0.991, 0.9662], ["O", 0.6654, 0.8215, 0.9658], ["O", 0.1718, 0.8372, 0.9656], ["O", 0.1532, 0.8341, 0.6078], ["O", 0.3292, 0.8306, 0.7053], ["Sc", 0.4967, 0.2437, 0.638], ["Sc", 0.8347, 0.515, 0.9507], ["O", 0.1016, 0.166, 0.8653], ["O", 0.2483, 0.964, 0.7669], ["Sc", 0.2891, 0.3535, 0.6814], ["O", 0.513, 0.1891, 0.8551], ["O", 0.3224, 0.6737, 0.7603], ["O", 0.8327, 0.4969, 0.6569], ["Sc", 0.8189, 0.3391, 0.634], ["Sc", 0.1313, 0.7748, 0.692], ["O", 0.2125, 0.2108, 0.7147], ["Sc", 0.8458, 0.6574, 0.8908], ["O", 0.2218, 0.4707, 0.7113], ["O", 0.0013, 0.5012, 0.9643], ["O", 0.0145, 0.8473, 0.6579], ["Sc", 0.3266, 0.2185, 0.8668], ["Sc", 0.4736, 0.023, 0.6854], ["Sc", 0.1753, 0.5221, 0.6346], ["O", 0.3496, 0.386, 0.8458], ["Sc", 0.9869, 0.664, 0.6344], ["O", 0.8404, 0.0051, 0.6543], ["O", 0.4231, 0.961, 0.8071], ["O", 0.097, 0.7245, 0.8057], ["Sc", 0.1408, 0.3401, 0.8439], ["Sc", 0.6473, 0.1503, 0.9482], ["O", 0.9662, 0.8221, 0.8627], ["O", 0.6626, 0.8307, 0.6087], ["O", 0.3323, 0.1652, 0.9655], ["O", 0.0745, 0.3597, 0.8065], ["Sc", 0.6677, 0.9724, 0.8959], ["O", 0.9736, 0.6362, 0.7172], ["O", 0.0053, 0.0065, 0.6077], ["O", 0.6455, 0.1797, 0.6551], ["O", 0.5589, 0.6862, 0.7142], ["O", 0.335, 0.166, 0.6073], ["O", 0.9988, 0.9928, 0.9664], ["O", 0.5029, 0.8053, 0.9125], ["Sc", 0.3679, 0.6747, 0.7195], ["O", 0.3442, 0.6578, 0.6079], ["O", 0.5598, 0.8999, 0.67], ["O", 0.8336, 0.6828, 0.9674], ["Ba", 0.515, 0.612, 0.8711], ["O", 0.2755, 0.8544, 0.8661], ["Sc", 0.1342, 0.8552, 0.8396], ["Sc", 0.0071, 0.1799, 0.6328], ["Ba", 0.9645, 0.404, 0.7019], ["O", 0.7329, 0.5095, 0.8622], ["O", 0.6625, 0.3304, 0.6071], ["Sc", 0.2782, 0.8033, 0.7822], ["O", 0.6663, 0.3315, 0.966], ["O", 0.8277, 0.1671, 0.608], ["O", 0.6988, 0.6828, 0.9133], ["O", 0.146, 0.9432, 0.7135], ["O", 0.4685, 0.3611, 0.6666], ["O", 0.1521, 0.1668, 0.658], ["O", 0.8606, 0.0022, 0.9099], ["Ba", 0.2411, 0.3933, 0.7662], ["Sc", 0.1604, 0.9941, 0.9453], ["O", 0.8415, 0.6845, 0.6073], ["Sc", 0.4916, 0.6593, 0.9412], ["Sc", 0.0544, 0.0332, 0.6927], ["O", 0.181, 0.3211, 0.9635], ["O", 0.84, 0.4851, 0.9113]]}, "definitions": "The barrier for holes is the channel's valence edge less the insulator's, and that for electrons is the insulator's conduction edge less the channel's. By our own rule, the glass's valence edge passes over one filled level for every 20 anions, which in oxides usually puts it 0.2 to 0.7 eV under the highest, and with nitrogen can put it further. Its conduction edge passes over up to as many empty levels that are spread over fewer than ten atoms.", "run_times": ["r²SCAN and HSE06 on the channel's crystal (8 atoms): 8 s on 16 vCPUs (Intel Xeon).", "melt, quench and vibrations of the glass with PET-MAD, 6 runs (108 atoms): 1,109 to 1,247 s each on 4 vCPUs (Intel Xeon).", "r²SCAN relaxation of the glass in the DFT code, 6 runs (108 atoms): 198 to 375 s each on 16 vCPUs (AMD EPYC, Intel Xeon).", "levels of the glass in the DFT code, once with HSE06 and twice with dielectric-dependent PBE0, 6 runs (108 atoms): 497 to 1,147 s each on 16 vCPUs (Intel Xeon).", "melt and quench of the insulator on the channel with PET-MAD, 10 runs (276 atoms): 620 to 1,332 s each on 16 vCPUs (AMD EPYC, Intel Xeon).", "r²SCAN relaxation of the stack in the DFT code, 10 runs (372 atoms): 246 to 1,023 s each on 16 vCPUs (AMD EPYC, Intel Xeon)."]}